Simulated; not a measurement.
{"formula": "BiCdO2Cl", "space_group": "P2_1/m", "property": "relaxed structure and ground state", "method": {"name": "PBE+D3", "program": "dft", "in_general": "The crystal is relaxed with density functional theory in a plane-wave PAW code, using PBE+D3, with spin. That is PBE, a GGA functional, with the D3(BJ) correction for dispersion forces. DFT starts from a learned potential's guess (PET-MAD or PET-OMat) where that lies near the starting structure, and from the starting structure too where the guess goes far. A few collinear magnetic orders are tried wherever a moment survives, and the relaxation keeps the starting symmetry unless such an order lowers it. All this is at 0 K, for perfectly ordered crystals, without zero-point energy, spin–orbit coupling or a Hubbard U.", "caveats": ["Spin–orbit coupling, which is left out, may narrow this gap. In our tests on 266 insulators with bismuth, pooled over methods from PBE and r²SCAN to hybrids and G₀W₀, it took 0.45 eV off the gap in the median, and up to 1.7."]}, "structure": {"cell": {"a": 6.094, "b": 4.19, "c": 7.595, "beta": 100.64}, "sites": [["Bi", "2e", 0.1932, 0.25, 0.404], ["Cd", "2e", 0.1596, 0.25, 0.9042], ["O", "2e", 0.9527, 0.25, 0.5915], ["O", "2e", 0.9877, 0.25, 0.145], ["Cl", "2e", 0.5363, 0.25, 0.8087]], "relaxed_in": "PBE+D3", "starting_structure": "a measured one from the Crystallography Open Database", "before_relaxation": {"space_group": "P2_1/m", "cell": {"a": 6.059, "b": 4.14, "c": 7.588, "beta": 101.53}, "sites": [["Bi", "2e", 0.1899, 0.25, 0.4046], ["Cd", "2e", 0.1637, 0.25, 0.9092], ["O", "2e", 0.945, 0.25, 0.6], ["O", "2e", 0.987, 0.25, 0.136], ["Cl", "2e", 0.536, 0.25, 0.8182]]}}, "values": {"volume_Å3_per_atom": 19.06, "density_g_per_cm3": 6.77, "formation_energy_eV_per_atom": -1.265, "band_gap_eV": 2.99, "least_direct_gap_eV": 3.1, "magnetic_order": "none"}, "measured": ["Measured at 293 K: a = 6.059 Å, b = 4.140 Å, c = 7.588 Å and β = 101.53° (Kirik et al., Acta Crystallographica C, 2001; COD 2012362). The relaxed volume is 2.2% larger. In the measured cell, the relaxed fractional coordinates put every atom within 0.09 Å of its measured place."], "notes_on_the_results": {"notes": ["Relaxed BiCdO₂Cl: space group P2_1/m, 10 atoms in the primitive cell, 19.06 Å³ per atom, 6.77 g/cm³", "Neighbours: Bi has 4 O (1 at 2.13, 1 at 2.22 and 2 at 2.28 Å) and 3 Cl (2 at 3.27 and 1 at 3.38 Å). Cd has 4 O (1 at 2.27, 2 at 2.28 and 1 at 2.47 Å) and 3 Cl (1 at 2.53 and 2 at 3.33 Å) [1 more Cl at 3.73 Å]. O1 has 3 Bi (1 at 2.22 and 2 at 2.28 Å) and 1 Cd at 2.47 Å. O2 has 1 Bi at 2.13 Å and 3 Cd (1 at 2.27 and 2 at 2.28 Å). Cl has 3 Cd (1 at 2.53 and 2 at 3.33 Å) and 3 Bi (2 at 3.27 and 1 at 3.38 Å). The shortest Cd–Cd distance is 3.37 Å, Bi–Cd 3.55 Å and Bi–Bi 3.65 Å.", "The strongest bonds, judged by their lengths, form layers, and the shortest contact between those is Bi–Cl at 3.27 Å. The longer bonds between the layers would make it count as three-dimensional if all were about 0.1 Å shorter, so calling it layered says little about how firmly the layers hold.", "Formation energy: −1.265 eV per atom, from rhombohedral Bi (space group R-3m), hcp Cd (space group P6_3/mmc), O₂ molecules and Cl₂ molecules.", "Magnetism: no moments survive from a start with parallel spins.", "Band gap (PBE+D3): 2.99 eV, indirect, from a point near k = (0.28, 0, 0.25) to the zone-boundary point k = (0, 0, 0.5). The least direct gap is 3.10 eV, at the zone-boundary point k = (0, 0, 0.5). Spin–orbit coupling, which is left out, may narrow this gap. In our tests on 266 insulators with bismuth, pooled over methods from PBE and r²SCAN to hybrids and G₀W₀, it took 0.45 eV off the gap in the median, and up to 1.7. Here k is in the reciprocal axes of the conventional cell."]}, "run_times": {"this_calculation": ["PBE+D3 single point (10 atoms, 48 k-points, spin-polarised): 9 s on 4 vCPUs (Intel Xeon).", "PBE+D3 relaxation (10 atoms, 48 k-points, 8 steps): 16 s on 4 vCPUs (Intel Xeon).", "PBE+D3 relaxation (10 atoms, 200 k-points, 2 steps): 6 s on 16 vCPUs (AMD EPYC).", "PBE+D3 single point with band energies, 3 runs (10 atoms, 48 k-points): from 6 s (bands at 10 k-points) to 15 s (bands at 121 k-points) on 4 vCPUs, summing to 29 s.", "s-dftd3, D3 dispersion energies at several volumes (10 atoms): 1 s on 4 vCPUs (Intel Xeon).", "Together these used 5.3 vCPU-minutes."]}}